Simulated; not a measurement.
{"formula": "Sr4Pd3P", "space_group": "Pmm2", "property": "optical response and colour of a metal", "method": {"name": "r²SCAN", "program": "dft", "known_error": "In our tests on 21 metals, its reflectance near 633 nm missed the measured one by 4 percentage points in the median, but by 19 to 28 in copper, TiN and AuAl₂, and in an earlier test by 38 in VN."}, "notes": ["The spectrum is that of independent particles, without local fields or spin–orbit coupling. The free electrons' damping isn't calculated, but taken as 0.1 eV. The transitions between bands are smeared by 0.1 eV, and their lifetimes, which would smooth peaks and dips, are left out.", "A reflectance is a flat surface's at normal incidence, and the colour is that of its mirror reflection in daylight. They and ε are means over polarisations. The film is free-standing and has that mean ε, and the sunlight is AM1.5G. The sphere is far smaller than the wavelength, and a value for a range is a mean over photon energy. The dip is the lowest clear local minimum from 390 to 750 nm, and its place is only rough.", "The lowest plasmon is taken as the first energy at which ε₁ rises through zero with an ε₂ under 2, or under 5 if that zero is sharp. The strongest peak of energy loss can lie far higher."], "values": {"unscreened_plasma_energy_of_free_electrons_eV": 2.04, "least_unscreened_plasma_energy_over_polarisations_eV": 1.3, "polarisation_of_plasmon_and_onset": "along b", "lowest_plasmon_eV": 6.75, "interband_onset_eV": null, "reflectance_percent": {"450 nm": 37, "550 nm": 37, "633 nm": 39, "650 nm": 40}, "permittivity_at_633_nm": {"ε1": 1.7, "ε2": 9.8}, "dip_in_reflectance": {"wavelength_nm": 510, "reflectance_percent": 36}, "interband_ε2": {"0.5 eV": 26, "0.75 eV": 40, "1 eV": 20, "1.25 eV": 14, "1.5 eV": 11, "2 eV": 9.4, "3 eV": 10, "5 eV": 4.3}, "colour_CIELAB": {"L*": 67, "a*": 2, "b*": 0, "C*": 2}, "sunlight_absorbed_by_an_opaque_piece_percent": 56, "daylight_through_a_10_nm_film_percent": 45, "width_of_hyperbolic_range_eV": 0.01, "absorption_of_a_small_sphere_in_water_um2_per_um3": {"400 to 700 nm": 19, "700 to 1350 nm": 9.3}, "mean_interband_ε2_from_800_to_2500_nm": 22}, "structure": {"cell": {"a": 4.396, "b": 4.46, "c": 11.16}, "sites": [["Sr", "1a", 0, 0, 0], ["Sr", "1b", 0, 0.5, 0.2799], ["Sr", "1c", 0.5, 0, 0.5073], ["Sr", "1d", 0.5, 0.5, 0.7842], ["Pd", "1a", 0, 0, 0.7181], ["Pd", "1b", 0, 0.5, 0.5703], ["Pd", "1c", 0.5, 0, 0.1816], ["P", "1d", 0.5, 0.5, 0.0892]], "relaxed_in": "r²SCAN", "starting_structure": "a calculated one from the Alexandria database"}, "ground_state": {"method": "r²SCAN", "program": "dft", "energy_above_hull_meV_per_atom": 50, "magnetic_order": "none"}, "notes_on_the_results": {"notes": ["The free electrons' plasma energy is 2.04 eV (2.2 along a, 2.5 along b and 1.3 along c). The plasmon is given for light polarised along b, where the crystal conducts best. That polarisation's ε₁ first rises through zero at 0.31 eV, but with an ε₂ of 44 that is too damped to count as a plasmon. The lowest zero that is sharp, or has little loss, is the plasmon at 6.75 eV. By axis, the lowest plasmons are: none under 8 eV (a zero at 0.38 eV is too damped) along a, 6.75 eV (a zero at 0.31 eV is too damped) along b and none under 8 eV (a zero at 0.19 eV is too damped) along c.", "Up to 8 eV, the mean ε₂ of the transitions between bands has local peaks of 41 at 0.7 eV and 11 at 3.1 eV. For light polarised along b, the ε₂ of the transitions between bands is already over 1 at 0.3 eV, the lowest energy that is looked at, so no onset is given. A clear window, in which it stays under 1 just above the plasmon, is looked for only where the plasmon lies under 5 eV.", "At 633 nm, by axis, ε is 5.1 + 7.2i along a, −2.6 + 13i along b and 2.5 + 8.9i along c. Depending on the polarisation, it reflects 30% along a, 51% along b and 36% along c, a contrast of 21 points.", "The absorption of a small sphere of it in water has no strong, clear peak between 0.5 and 5 eV, but rises to 85 μm² per μm³ by 5 eV. The sphere's plasmon needs ε₁ near −3.5 and a small ε₂.", "From 3.77 eV to 5.12 eV, ε₁ is negative for one polarisation and positive for another, and that is the widest of several such stretches. But to count as hyperbolic it has to be larger in size than ε₂ in both, and no such range is 0.05 eV wide. Within that stretch it comes nearest at 3.96 eV, where ε is 1.2 + 5.4i along a, −1.9 + 6.7i along b and −0.98 + 5.4i along c."]}, "run_times": {"this_property": ["r²SCAN single point with independent-particle optics (8 atoms, 288 k-points, 144-point k-mesh for the optics, 146 bands, k·p interpolation between the k-points): 2.5 min on 4 vCPUs (AMD EPYC)."]}}